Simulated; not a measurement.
{"material": "amorphous SiO₂/largely crystalline HfO₂ with an oxide layer of 75% Lu and 25% Nb", "family": "dipole layers between amorphous silica and largely crystalline hafnia", "design": {"dopant": "Lu", "codopant": "Nb", "share": 25}, "added_cations_1e14_per_cm2": {"Lu": 5.44, "Nb": 1.81}, "method": "Learned potentials made this structure. NEP89 quenched the two films, and PET-MAD relaxed them, and then, with every mass set to 25 u, melted the middle of the stack at 5000 K, held it at 3200 K for 4.5 ps, cooled it to 1400 K in 9 ps and then to 100 K, and relaxed it. r²SCAN at 500 eV (PAW, Γ point, dipole correction) then relaxed it for up to 12 steps, towards 0.12 eV/Å. Atoms tagged 0 stayed where the potentials put them, and those tagged 2 moved as one body. The undoped stacks' and crystalline oxides' values were calculated beforehand in the DFT code, with the same PAW files. A threshold shift is the vacuum step of a blank, which is the same stack with a layer of HfO₂, less this stack's.", "check_against_measurements": "This method missed its check: for six elements, differences between mean shifts were 0.32 V off, where 0.25 was allowed and predicting no change gives 0.44. That supports a large change's direction, and not its size. The other quantities are unchecked. No measured shift was compared for Lu. No measured shift was compared for Nb.", "limits": "There is no silicon channel, gate metal or fixed charge, and the layer was put at the interface by hand. The potentials have no explicit long-range electrostatics. PET-MAD's energies favour large dipoles more than r²SCAN's do, so it probably exaggerates differences between layers. The slab's free faces can set its gap. The melt's height is fixed by an assumed volume for each oxide, which the added thickness mostly repeats.", "note": "This is one small glass. Its step scatters from glass to glass by 0.6 to 1.2 V, depending on the layer, so only the mean of many is a prediction. A state's shares are as the DFT code divides it among the atoms, and another division would give other shares.", "zero_of_the_shifts": "The blank only adds HfO₂ to HfO₂, which should shift nothing, yet its vacuum step lies 0.26 ± 0.05 V from that of the stack with no layer, for an unknown cause. So the zero of these shifts is unsure by about that much, and those from the blank were mostly more negative than the measured ones. This layer's mean shift is negative from the blank and positive from the stack with no layer, so the calculation doesn't show which way it moves a threshold.", "threshold_shift_of_all_cells_V": {"mean": -0.088, "standard_error": 0.078, "cells": 126, "mean_from_the_stack_with_no_layer": 0.186}, "r2SCAN": {"vacuum_step_hafnia_less_silica_eV": -1.14, "slab_gap_eV": 3.721, "highest_filled_state_shares": {"O": 0.95, "Si": 0.0, "Hf": 0.04, "Lu": 0.01, "Nb": 0.0}, "lowest_empty_state_shares": {"O": 0.31, "Si": 0.0, "Hf": 0.07, "Lu": 0.01, "Nb": 0.62}, "threshold_shift_V": -0.452, "largest_force_left_eV_per_angstrom": 0.076, "dopants": {"Lu": {"effective_coordination_number": 5.14, "oxygen_bond_angstrom": 2.202, "share_of_its_oxygens_on_Si": 0.55, "share_of_its_oxygens_on_Hf": 0.41}, "Nb": {"effective_coordination_number": 4.17, "oxygen_bond_angstrom": 1.899, "share_of_its_oxygens_on_Si": 0.22, "share_of_its_oxygens_on_Hf": 0.67}}, "Si_O_Si_bridges": 41, "oxygens_on_one_Si": 14, "O_O_bonds": 0}, "structure_from_the_learned_potentials": {"cell_angstrom": [10.5, 10.5, 29.0], "elements": "O O O Si O Si O Si O O O Si Si O Si O Si O O Si O O O Si Si O O O Si Si O Si O Si O Si O Si O Si O O Si O Si O O O O Si O O O O O O O O O O Si O Si O Si O O O O O Si O O O O O Hf O Hf Hf Hf Hf O O O O Hf O O Hf O O Hf O O Hf O O Hf O O O Hf O O O O Hf O Hf Hf O O O Hf O Hf O Hf O Hf O O Hf O O O O O O O O O O Hf Hf O Hf O Hf O O Hf O O O O Lu O O Nb O Lu O O Lu O O O Lu Lu Nb Lu O O O", "tags": "0001011001011100000101101101110001101010100110110100101011000011010100011111211122112121222222122211211121212212221112121112222121121121221221121111111111111111111111", "positions_angstrom": [[5.747, 2.725, 7.493], [1.735, 3.892, 5.524], [0.318, 4.396, 7.671], [6.452, 2.887, 8.909], [6.294, 5.914, 7.353], [4.67, 5.482, 15.576], [7.107, 2.202, 14.057], [0.259, 4.372, 6.043], [9.318, 0.576, 5.262], [10.194, 5.093, 12.534], [5.131, 6.697, 5.257], [0.282, 10.146, 11.043], [0.268, 5.124, 9.155], [4.892, 9.447, 14.781], [8.843, 1.992, 5.923], [10.344, 5.91, 5.64], [7.461, 5.685, 8.455], [9.013, 8.357, 5.902], [1.593, 8.544, 7.626], [6.073, 7.566, 10.622], [6.5, 4.325, 5.302], [5.616, 8.824, 9.7], [8.018, 0.143, 11.75], [5.953, 2.95, 5.904], [1.596, 8.002, 9.141], [0.899, 4.036, 10.215], [3.918, 0.04, 8.489], [9.426, 5.578, 9.926], [6.984, 3.36, 12.986], [4.244, 8.95, 8.838], [9.634, 3.344, 5.433], [9.035, 6.769, 6.104], [1.346, 0.962, 8.295], [2.166, 1.744, 12.502], [7.203, 1.552, 9.452], [6.416, 5.857, 5.724], [10.011, 0.658, 9.963], [2.049, 9.017, 6.144], [5.398, 3.671, 12.446], [10.226, 0.905, 8.326], [7.027, 6.499, 9.785], [4.352, 7.884, 7.596], [3.193, 3.701, 6.252], [1.264, 6.432, 9.108], [0.939, 4.309, 11.813], [0.735, 9.336, 5.286], [3.056, 8.344, 9.755], [5.734, 4.954, 16.621], [9.304, 1.963, 7.492], [4.832, 2.584, 11.314], [8.743, 6.346, 7.677], [9.842, 10.011, 7.599], [5.664, 1.224, 11.517], [4.4, 3.028, 5.339], [7.16, 7.917, 11.78], [3.531, 5.275, 6.733], [2.091, 5.423, 12.105], [1.032, 2.909, 12.611], [7.236, 1.981, 5.588], [2.794, 10.474, 6.251], [9.833, 9.723, 5.999], [7.792, 6.409, 5.149], [7.262, 1.329, 11.077], [5.214, 3.264, 9.901], [3.943, 6.858, 6.359], [7.722, 2.836, 11.615], [7.516, 4.09, 8.772], [0.625, 8.796, 10.155], [2.828, 7.73, 5.546], [3.059, 2.506, 7.374], [2.815, 0.906, 7.604], [4.924, 6.66, 11.209], [2.093, 7.981, 20.275], [2.398, 0.366, 19.422], [2.93, 7.746, 13.247], [3.518, 6.479, 16.213], [0.418, 5.614, 23.421], [0.166, 4.971, 19.33], [3.487, 2.472, 15.666], [0.29, 1.311, 19.627], [2.17, 8.278, 22.316], [7.417, 5.614, 23.421], [7.725, 5.09, 18.863], [0.471, 7.868, 17.869], [7.419, 6.867, 21.837], [3.614, 8.68, 18.196], [9.168, 8.278, 22.319], [8.936, 0.202, 19.482], [7.416, 4.143, 22.033], [5.665, 3.027, 22.323], [0.417, 9.393, 22.033], [9.166, 4.466, 23.848], [7.419, 0.362, 23.427], [7.416, 1.616, 21.845], [7.409, 2.608, 18.092], [0.418, 0.361, 23.427], [5.672, 9.715, 23.848], [2.168, 4.464, 23.85], [9.252, 3.99, 18.066], [2.076, 2.781, 20.211], [7.42, 9.395, 22.03], [5.289, 5.822, 19.28], [7.24, 6.981, 19.556], [5.66, 8.143, 20.229], [5.663, 1.659, 23.799], [2.259, 3.82, 16.566], [2.166, 6.907, 23.788], [0.46, 6.894, 19.707], [5.668, 6.909, 23.791], [3.916, 5.614, 23.419], [5.846, 4.111, 18.447], [3.914, 4.141, 22.031], [9.166, 9.713, 23.851], [9.169, 1.657, 23.799], [3.912, 7.302, 19.598], [9.17, 7.752, 20.122], [1.441, 6.577, 16.639], [2.165, 1.654, 23.801], [7.33, 1.936, 16.024], [5.665, 4.468, 23.845], [4.015, 1.56, 19.749], [8.676, 3.525, 16.063], [1.534, 0.464, 11.721], [2.166, 3.024, 22.326], [0.417, 6.866, 21.836], [3.918, 6.867, 21.835], [2.17, 9.712, 23.846], [0.866, 6.349, 14.757], [9.17, 6.907, 23.793], [9.174, 2.697, 20.14], [2.381, 5.982, 18.605], [0.417, 1.614, 21.844], [3.95, 3.168, 18.465], [10.223, 5.4, 16.836], [9.166, 3.026, 22.324], [1.958, 3.956, 18.533], [3.915, 1.615, 21.843], [5.67, 8.278, 22.316], [5.638, 0.508, 19.39], [3.92, 0.361, 23.426], [3.922, 9.394, 22.032], [5.783, 2.937, 20.234], [7.369, 1.429, 19.784], [0.418, 4.141, 22.034], [10.203, 9.312, 12.347], [5.346, 2.157, 16.23], [2.828, 1.585, 13.957], [8.234, 9.124, 13.108], [2.145, 8.624, 15.955], [5.128, 6.601, 14.438], [2.222, 9.866, 17.64], [2.918, 0.775, 16.743], [8.356, 5.981, 11.728], [9.098, 7.152, 13.492], [7.596, 4.788, 13.387], [9.443, 5.205, 14.779], [0.442, 10.461, 17.97], [3.264, 2.402, 11.471], [8.175, 0.187, 16.277], [4.084, 5.628, 12.722], [9.015, 9.394, 17.761], [3.748, 8.151, 14.871], [0.801, 7.205, 12.882], [4.04, 4.301, 14.66], [7.546, 7.945, 17.958], [0.357, 2.648, 18.149]]}, "structure_after_r2SCAN": {"cell_angstrom": [10.5, 10.5, 29.0], "elements": "O O O Si O Si O Si O O O Si Si O Si O Si O O Si O O O Si Si O O O Si Si O Si O Si O Si O Si O Si O O Si O Si O O O O Si O O O O O O O O O O Si O Si O Si O O O O O Si O O O O O Hf O Hf Hf Hf Hf O O O O Hf O O Hf O O Hf O O Hf O O Hf O O O Hf O O O O Hf O Hf Hf O O O Hf O Hf O Hf O Hf O O Hf O O O O O O O O O O Hf Hf O Hf O Hf O O Hf O O O O Lu O O Nb O Lu O O Lu O O O Lu Lu Nb Lu O O O", "tags": "0001011001011100000101101101110001101010100110110100101011000011010100011111211122112121222222122211211121212212221112121112222121121121221221121111111111111111111111", "positions_angstrom": [[5.747, 2.725, 7.493], [1.735, 3.892, 5.524], [0.318, 4.396, 7.671], [6.402, 2.933, 8.924], [6.294, 5.914, 7.353], [4.433, 5.762, 15.552], [6.629, 2.36, 14.086], [0.259, 4.372, 6.043], [9.318, 0.576, 5.262], [9.997, 5.07, 12.513], [5.131, 6.697, 5.257], [0.248, 10.174, 11.036], [0.197, 5.145, 9.143], [4.462, 9.726, 14.794], [8.843, 1.992, 5.923], [10.344, 5.91, 5.64], [7.461, 5.685, 8.455], [9.013, 8.357, 5.902], [1.593, 8.544, 7.626], [6.037, 7.613, 10.584], [6.5, 4.325, 5.302], [5.605, 8.868, 9.663], [7.847, 0.298, 11.884], [5.953, 2.95, 5.904], [1.576, 8.01, 9.145], [0.772, 4.04, 10.208], [3.918, 0.04, 8.489], [9.344, 5.619, 9.898], [6.675, 3.518, 13.013], [4.224, 8.956, 8.823], [9.634, 3.344, 5.433], [9.035, 6.769, 6.104], [1.346, 0.962, 8.295], [2.065, 1.829, 12.456], [7.114, 1.611, 9.536], [6.416, 5.857, 5.724], [9.977, 0.666, 9.955], [2.049, 9.017, 6.144], [5.145, 3.854, 12.378], [10.226, 0.905, 8.326], [6.939, 6.488, 9.766], [4.352, 7.884, 7.596], [3.193, 3.701, 6.252], [1.202, 6.449, 9.118], [0.769, 4.329, 11.804], [0.735, 9.336, 5.286], [3.044, 8.339, 9.741], [5.536, 5.295, 16.572], [9.304, 1.963, 7.492], [4.648, 2.732, 11.247], [8.743, 6.346, 7.677], [9.842, 10.011, 7.599], [5.466, 1.374, 11.525], [4.4, 3.028, 5.339], [7.149, 7.996, 11.695], [3.531, 5.275, 6.733], [1.89, 5.48, 12.077], [0.868, 2.924, 12.59], [7.236, 1.981, 5.588], [2.794, 10.474, 6.251], [9.833, 9.723, 5.999], [7.792, 6.409, 5.149], [7.081, 1.448, 11.165], [5.127, 3.369, 9.843], [3.943, 6.858, 6.359], [7.508, 2.972, 11.702], [7.516, 4.09, 8.772], [0.623, 8.82, 10.169], [2.828, 7.73, 5.546], [3.059, 2.506, 7.374], [2.815, 0.906, 7.604], [4.881, 6.762, 11.228], [1.668, 8.054, 20.157], [2.009, 0.477, 19.365], [2.671, 7.876, 13.171], [3.223, 6.689, 16.184], [-0.012, 5.694, 23.303], [-0.248, 5.059, 19.295], [3.272, 2.686, 15.63], [-0.098, 1.42, 19.528], [1.739, 8.359, 22.198], [6.986, 5.695, 23.303], [7.318, 5.178, 18.765], [-0.019, 7.963, 17.758], [6.988, 6.947, 21.719], [3.196, 8.781, 18.105], [8.737, 8.358, 22.201], [8.551, 0.309, 19.37], [6.985, 4.223, 21.915], [5.234, 3.108, 22.205], [-0.014, 9.474, 21.915], [8.735, 4.547, 23.73], [6.988, 0.443, 23.309], [6.985, 1.697, 21.727], [7.117, 2.698, 18.021], [-0.013, 0.442, 23.309], [5.242, 9.796, 23.73], [1.737, 4.545, 23.732], [8.879, 4.096, 18.039], [1.639, 2.892, 20.087], [6.99, 9.476, 21.912], [4.849, 5.885, 19.121], [6.802, 7.059, 19.422], [5.227, 8.223, 20.108], [5.232, 1.739, 23.681], [1.913, 3.892, 16.42], [1.735, 6.987, 23.67], [0.026, 6.99, 19.601], [5.237, 6.99, 23.673], [3.486, 5.695, 23.301], [5.467, 4.158, 18.24], [3.483, 4.222, 21.913], [8.735, 9.794, 23.733], [8.738, 1.737, 23.681], [3.508, 7.362, 19.49], [8.734, 7.863, 20.001], [1.124, 6.766, 16.585], [1.734, 1.735, 23.684], [7.067, 2.047, 15.997], [5.234, 4.549, 23.727], [3.624, 1.706, 19.635], [8.402, 3.578, 15.992], [1.488, 0.488, 11.736], [1.735, 3.105, 22.208], [-0.014, 6.946, 21.718], [3.487, 6.948, 21.718], [1.739, 9.793, 23.728], [0.661, 6.407, 14.701], [8.739, 6.988, 23.675], [8.777, 2.799, 20.04], [1.933, 6.089, 18.47], [-0.013, 1.695, 21.726], [3.516, 3.338, 18.396], [9.967, 5.466, 16.792], [8.735, 3.107, 22.207], [1.536, 4.06, 18.385], [3.484, 1.696, 21.726], [5.24, 8.359, 22.199], [5.227, 0.63, 19.258], [3.489, 0.442, 23.308], [3.491, 9.475, 21.914], [5.382, 3.03, 20.102], [6.967, 1.509, 19.685], [-0.013, 4.222, 21.916], [10.088, 9.374, 12.311], [5.116, 2.592, 16.42], [2.769, 1.756, 13.897], [8.134, 9.179, 13.115], [1.768, 8.808, 15.872], [4.862, 6.887, 14.416], [1.911, 10.068, 17.562], [2.712, 0.981, 16.736], [8.202, 5.981, 11.698], [8.946, 7.192, 13.457], [7.346, 4.915, 13.421], [9.249, 5.253, 14.741], [0.103, 10.579, 17.849], [3.08, 2.521, 11.361], [7.869, 0.257, 16.161], [3.869, 5.837, 12.715], [8.674, 9.439, 17.701], [3.415, 8.361, 14.832], [0.615, 7.253, 12.818], [3.852, 4.533, 14.654], [7.13, 8.038, 17.836], [-0.033, 2.741, 18.038]]}, "run_times": ["melt and quench of 2 cells with the learned potential PET-MAD, 64 runs (166 atoms): 3,004 to 6,030 s each on 4 vCPUs (AMD EPYC).", "r²SCAN relaxation, 127 runs (166 atoms): 113 to 1,209 s each on 16 vCPUs (AMD EPYC, Intel Xeon).", "HSE06 single point, 4 runs (166 atoms): 428 to 587 s each on 16 vCPUs (AMD EPYC)."]}